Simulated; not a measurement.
{"formula": "Sc3Pd2Zn9", "space_group": "Immm", "property": "optical response and colour of a metal", "method": {"name": "r²SCAN", "program": "dft", "known_error": "In our tests on 21 metals, its reflectance near 633 nm missed the measured one by 4 percentage points in the median, but by 19 to 28 in copper, TiN and AuAl₂, and in an earlier test by 38 in VN."}, "notes": ["The spectrum is that of independent particles, without local fields or spin–orbit coupling. The free electrons' damping isn't calculated, but taken as 0.1 eV. The transitions between bands are smeared by 0.1 eV, and their lifetimes, which would smooth peaks and dips, are left out.", "A reflectance is a flat surface's at normal incidence, and the colour is that of its mirror reflection in daylight. They and ε are means over polarisations. The film is free-standing and has that mean ε, and the sunlight is AM1.5G. The sphere is far smaller than the wavelength, and a value for a range is a mean over photon energy.", "The lowest plasmon is taken as the first energy at which ε₁ rises through zero with an ε₂ under 2, or under 5 if that zero is sharp. The strongest peak of energy loss can lie far higher. Over 8 eV ε₁ often grazes zero, so the plasmon can be many eV wide, and another zero could have counted. Its energy hasn't been tested against measurement."], "structure": {"cell": {"a": 4.228, "b": 8.553, "c": 12.444}, "sites": [["Sc", "2a", 0, 0, 0], ["Sc", "4i", 0, 0, 0.3003], ["Pd", "4h", 0, 0.183, 0.5], ["Zn", "2d", 0.5, 0, 0.5], ["Zn", "8l", 0, 0.2791, 0.1322], ["Zn", "8l", 0, 0.3594, 0.3328]], "relaxed_in": "r²SCAN", "starting_structure": "a calculated one from the Alexandria database"}, "values": {"unscreened_plasma_energy_of_free_electrons_eV": 3.83, "least_unscreened_plasma_energy_over_polarisations_eV": 3.22, "polarisation_of_plasmon_and_onset": "along a", "lowest_plasmon_eV": 13.31, "interband_onset_eV": null, "reflectance_percent": {"450 nm": 48, "550 nm": 61, "633 nm": 66, "650 nm": 67}, "permittivity_at_633_nm": {"ε1": -11, "ε2": 17}, "interband_ε2": {"0.5 eV": 84, "0.75 eV": 58, "1 eV": 51, "1.25 eV": 36, "1.5 eV": 25, "2 eV": 16, "3 eV": 7.8, "5 eV": 8.3}, "plasmonic_quality_−ε1/ε2_at_633_nm": 0.65, "colour_CIELAB": {"L*": 82, "a*": 1, "b*": 12, "C*": 12}, "sunlight_absorbed_by_an_opaque_piece_percent": 34, "daylight_through_a_10_nm_film_percent": 31, "width_of_hyperbolic_range_eV": 0.0, "absorption_of_a_small_sphere_in_water_um2_per_um3": {"400 to 700 nm": 23, "700 to 1350 nm": 4.0}, "mean_interband_ε2_from_800_to_2500_nm": 48}, "ground_state": {"method": "r²SCAN", "program": "dft", "energy_above_hull_meV_per_atom": 22, "magnetic_order": "none"}, "notes_on_the_results": {"notes": ["The free electrons' plasma energy is 3.83 eV (4.6 along a, 3.5 along b and 3.2 along c). The plasmon is given for light polarised along a, where the crystal conducts best. That polarisation's ε₁ first rises through zero at 2.70 eV, but with an ε₂ of 7.9 that is too damped to count as a plasmon. The lowest zero that is sharp, or has little loss, is the plasmon at 13.31 eV.", "Up to 8 eV, the mean ε₂ of the transitions between bands has a local peak of 11 at 3.8 eV. For light polarised along a, the ε₂ of the transitions between bands is already over 1 at 0.3 eV, the lowest energy that is looked at, so no onset is given. A clear window, in which it stays under 1 just above the plasmon, is looked for only where the plasmon lies under 5 eV.", "At 633 nm, depending on the polarisation, it reflects 64% along a, 67% along b and 68% along c, a contrast of 4 points.", "The absorption of a small sphere of it in water has no strong, clear peak between 0.5 and 5 eV, but rises to 65 μm² per μm³ by 5 eV. The sphere's plasmon needs ε₁ near −3.5 and a small ε₂.", "From 2.70 eV to 3.76 eV, ε₁ is negative for one polarisation and positive for another, and that is the widest of several such stretches. But to count as hyperbolic it has to be larger in size than ε₂ in both, and no such range is 0.05 eV wide. Within that stretch it comes nearest at 3.08 eV, where ε is 3.8 + 9.4i along a, −4.3 + 7.5i along b and 0.20 + 7.5i along c."]}, "run_times": {"this_property": ["r²SCAN single point with independent-particle optics (14 atoms, 288 k-points, 144-point k-mesh for the optics, 184 bands, k·p interpolation between the k-points): 3.4 min on 4 vCPUs (AMD EPYC)."]}}